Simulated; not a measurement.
{"formula": "Mg2V2O7", "space_group": "P2_1/c", "property": "point defect", "of": {"defect": "Co on Mg's site", "site": ["Mg", "4e", 0.1469, 0.1215, 0.4637]}, "method": {"name": "HSE06 supercell at one k-point, with the atoms held where r²SCAN left them after a search in PBEsol, and corrected for its size", "program": "VASP 6.6.1, with our DFT code for the band gap and the permittivities, and pydefect 0.10.1 for the correction", "known_error": "Twelve levels of V to Ni in five semiconductors, none an oxide or halide, lay 0.2 eV too near the valence band on average and up to 0.75."}, "notes": ["VASP then ran HSE06 on five of the defect's structures and on the perfect cell, with the atoms held. Those are the states that were stable in r²SCAN or might become so, with any other spin that lay lowest in PBEsol but that neither of the two could hold, and the hybrid hasn't tested any other charge. The valence-band top is the perfect cell's highest level, moved by r²SCAN's step from its k-point to the true top, and the gap of 4.8 eV is HSE06's by our DFT code.", "The remaining notes are on the crystal's structure and ground state.", "In our tests on thirteen oxides of pentavalent V, the gap in r²SCAN was from 13% narrower than the measured one to 30% wider, and more often wider."], "caution": "Some of these results are doubtful; see the notes after them.", "values": {"stable_charges": null, "transition_levels": null}, "structure": {"cell": {"a": 6.602, "b": 8.388, "c": 9.457, "beta": 100.71}, "sites": [["Mg", "4e", 0.1469, 0.1215, 0.4637], ["Mg", "4e", 0.3077, 0.1105, 0.1811], ["V", "4e", 0.1931, 0.02, 0.8143], ["V", "4e", 0.3595, 0.7419, 0.0308], ["O", "4e", 0.0288, 0.0781, 0.2472], ["O", "4e", 0.149, 0.6216, 0.9956], ["O", "4e", 0.1718, 0.1309, 0.9598], ["O", "4e", 0.2519, 0.1406, 0.6845], ["O", "4e", 0.3226, 0.6278, 0.652], ["O", "4e", 0.3917, 0.6297, 0.3767], ["O", "4e", 0.4295, 0.1307, 0.399]], "relaxed_in": "r²SCAN", "starting_structure": "a measured one from the Crystallography Open Database"}, "ground_state": {"method": "r²SCAN", "program": "our DFT code", "energy_above_hull_meV_per_atom": 0, "magnetic_order": "none"}, "notes_on_the_results": {"notes": ["Charges from +3 to −1 were calculated, in a supercell of 88 atoms whose images lie 10.5 Å apart. There, at one mean-value k-point, away from Γ, VASP relaxed 24 defect structures with PBEsol, and then, with r²SCAN, the best at each charge that the defect held. A relaxation stops, often at its first step in the second functional, once it is predicted to gain under 4 meV more in the first or 8 meV in the second, and that gain is counted. One that runs out of steps may have up to 50 meV left. The size correction (after Kumagai and Oba) uses a static permittivity of 7.2 to 9.2 by axis. Of two sites it is on the one that is lowest at a charge of +1, by 0.43 eV in PBEsol. Its other charges were started only there, and on another site its levels may differ.", "Its levels in HSE06 aren't settled, since not every run finished soundly.", "Counting from the valence-band top, the study from r²SCAN's energies, in the same gap, has (+2/+1) at 0.67 eV; (+1/0) at 2.13 eV; (0/−1) at 4.01 eV.", "These further numbers aren't settled. By HSE06's own states, at +2, +1, 0 and −1, (+2/+1) lies 0.24 eV above the valence-band top, (+1/0) lies 1.54 eV above the valence-band top and (0/−1) lies 0.30 eV below the conduction-band bottom."]}, "run_times": {"this_property": ["Our DFT code, r²SCAN single point (44 atoms, 24 k-points): 8 s on 16 vCPUs (AMD EPYC).", "Our DFT code, HSE06 single point with band energies (44 atoms, 12 k-points, bands at 3 k-points): 3.8 min on 16 vCPUs (AMD EPYC).", "Our DFT code, r²SCAN single point with band energies (44 atoms, 36 k-points, bands at 4 k-points): 12 s on 16 vCPUs (AMD EPYC).", "Our DFT code, r²SCAN DFPT Γ-point phonons, permittivity and Born charges with their ground state (44 atoms, 24 k-points, further k-points of its own for the field's response): 3.5 min on 16 vCPUs (AMD EPYC).", "pydefect, finite-size charge corrections, 30 runs: 2 to 3 s each on 4 vCPUs, summing to 64 s.", "Its runs, timed or not, include those on the perfect crystal, and the semilocal search for the defect's structures."]}}